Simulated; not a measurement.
{"property": "XPS core-level shifts at a defect", "host": "bixbyite In₂O₃", "formula": "In2O3", "space_group": "Ia-3", "defect": "Zn on a site of In next to an interstitial H", "symbol": "Zn_In–H_i(0)", "charge": 0, "series": ["Core-level shifts of Zn in bixbyite In₂O₃", "Core-level shifts of the host's atoms around a guest on a site of In next to an interstitial H in bixbyite In₂O₃"], "method": "Every value is calculated by DFT, and not measured, in the plane-wave PAW program VASP 6.6.1. The cell has 160 sites, on a lattice from r²SCAN in our DFT code, with one mean-value k-point, a cutoff of 410 eV, a finer grid for the density than usual and the PAW files H, In_d, O and Zn. The start is the lowest state of this charge in an earlier search of many sites, shapes and spins, in r²SCAN and HSE06. Its relaxation is in the meta-GGA r²SCAN, as a closed shell. That state's bonds, charges and core levels are used to choose at most three atoms, within 5.5 Å of the defect. On that structure, r²SCAN, the screened hybrid HSE06 and the GGA PBEsol give each one's binding energy as the difference of two total energies (ΔSCF), without and with a whole core hole. Its electron leaves the cell, the valence electrons relax, and the atoms and the other core electrons are held. The hole has no spin, and there is no spin–orbit coupling. Such an energy holds a constant of the PAW file, so only its shift is given, from a reference in the same supercell. Our own code aligns each cell with the perfect one by its far atoms' core levels, and takes out the potential of a charged defect's images, as Kumagai and Oba's point charges (Phys. Rev. B 89, 195205) in the crystal's calculated static permittivity. Bader charges are from critic2, with the smooth valence density summed in the whole density's basins, so they can differ from all-electron ones. The warm-ups start from neutral atoms' density, which in a charged cell draws a harmless warning from VASP's mixer (BRMIX).", "definitions": "A positive shift is to a higher binding energy. It's that between two peaks of one sample, with one Fermi level, in the limit of few defects. A defect that moves the Fermi level also moves all the peaks together, which isn't counted. A charged defect's own potential is counted, with no screening by free carriers or by a nearby defect of the other sign. The initial-state part is from the Kohn–Sham core level in the ground state, and the screening part is the rest, which is negative where the electrons screen the hole better than at the reference. The final state is the one that an SCF with a closed shell reached, and there are no satellites, widths or intensities. Few atoms lie beside a dilute defect, so a shift doesn't show that its peak could be seen. A small v is a vacancy.", "lab_check": "This method missed its lab check, whose mark was a mean miss of 25%. On 36 shifts of a host's atom with one or two known bonds changed, r²SCAN's mean miss was 0.63 eV, or 56% of the measured shifts' mean size (59% in HSE06 and 52% in PBEsol). Of the 34 that were measured at 0.3 eV or more, it gave 33 the right sign and 1 almost no shift, but it gave the smaller shift of Si–H in silicon the wrong sign. All are lines of O, C, Si, Ge or As, so no metal's line was checked, and none was measured at a lone defect in a bulk crystal. They are of the same bond at a surface, at an interface or in a film, where its strain, screening and charge differ. Our shift was too large in 13 of the 14 where our defect was charged (mostly O–H), and too small in 15 of the 22 where it was neutral. On 6 shifts between two forms of a guest, mostly in heavily doped or implanted samples, r²SCAN's mean miss was 2.55 eV (89%), with every sign right. Most of that miss is from two shifts in SiO₂ between forms of opposite charge, which it made about 2.5 times too large.", "known_error": "In our tests in r²SCAN, a cell about twice as large moved 35 shifts at 16 charged defects by a mean 0.02 eV (1.5% of their mean size) and at most 0.08, and 12 shifts at 6 neutral ones by a mean 0.04 eV (6%) and at most 0.15, at a deep defect in silicon. A cutoff of 600 eV with harder PAW files for the light elements moved 20 shifts by a mean 0.01 eV (0.7%). Like atoms' core levels in the perfect cells differ by up to 0.04 eV, and mostly by under 0.01, so a shift of under 0.1 eV means little. Searching 61 defects again, with three times the random moves, found a lower state at 7 of their 183 stable charges (4%).", "notes": ["H has no core level."], "lines": [{"line": "Zn 2p", "atom": "Zn2", "which": "the defect's own Zn", "neighbours_in_r²SCAN": "6 O at 2.06 to 2.38 Å", "Bader_charge_in_r²SCAN_e": 1.35, "against": "the line of Zn_In(-1) in the same crystal", "shift_eV": {"r²SCAN": 0.73, "HSE06": 0.75, "PBEsol": 0.69}, "agreement_between_methods": "The three methods agree on the sign. They span 0.06 eV, or 8% of their mean size.", "parts_in_r²SCAN_eV": {"initial_state": 0.78, "screening": -0.05}, "alignment_and_images_included_in_r²SCAN_eV": 0.3, "reference_sites_in_r²SCAN": [{"neighbours": "6 O at 2.16 to 2.17 Å", "Bader_charge_e": 1.36}]}, {"line": "O 1s", "atom": "O3", "which": "an O that is bonded to H, and is on or near a site of its own, 1.0 Å from the nearest part of the defect", "neighbours_in_r²SCAN": "1 H at 1.01 Å, 3 In at 2.22 to 2.50 Å, 1 Zn at 2.38 Å and 1 O at 2.61 Å", "Bader_charge_in_r²SCAN_e": -1.35, "against": "the line of O in the perfect crystal", "shift_eV": {"r²SCAN": 1.27, "HSE06": 1.27, "PBEsol": 1.11}, "agreement_between_methods": "The three methods agree on the sign. They span 0.16 eV, or 13% of their mean size.", "parts_in_r²SCAN_eV": {"initial_state": 0.7, "screening": 0.57}, "alignment_and_images_included_in_r²SCAN_eV": -0.08, "reference_sites_in_r²SCAN": [{"neighbours": "4 In at 2.13 to 2.23 Å", "Bader_charge_e": -1.29}]}, {"line": "In 3d", "atom": "In17", "which": "the In whose bonds the defect changes most, or one of several such, which is on or near a site of its own, 3.4 Å from the nearest part of the defect", "neighbours_in_r²SCAN": "6 O at 2.12 to 2.50 Å", "Bader_charge_in_r²SCAN_e": 1.94, "against": "the line of In on the same kind of site in the perfect crystal", "shift_eV": {"r²SCAN": 0.24, "HSE06": 0.25, "PBEsol": 0.22}, "shift_from_the_mean_line_of_all_its_sites_eV": {"r²SCAN": 0.25, "HSE06": 0.26, "PBEsol": 0.23}, "agreement_between_methods": "The three methods agree on the sign. They span 0.03 eV, or 13% of their mean size.", "parts_in_r²SCAN_eV": {"initial_state": 0.23, "screening": 0.01}, "alignment_and_images_included_in_r²SCAN_eV": -0.08, "reference_sites_in_r²SCAN": [{"share": 0.25, "neighbours": "6 O at 2.18 Å", "Bader_charge_e": 1.94, "shift_from_the_mean_eV": -0.04}, {"is_this_atom's": true, "share": 0.75, "neighbours": "6 O at 2.13 to 2.23 Å", "Bader_charge_e": 1.94, "shift_from_the_mean_eV": 0.01}]}], "structure_in_r²SCAN": {"shape": "One H lies between the sites, with 1 O at 1.01 Å. One Zn lies on a 6-fold site of In, with 6 O at 2.06 to 2.38 Å and 1 H at 2.10 Å. Those two atoms are 2.10 Å apart. The site of In that holds Zn is of kind 2 of 2, which has 6 O at 2.13 to 2.23 Å in the perfect crystal.", "largest_force_eV_per_Å": 0.03, "triplet_above_the_closed_shell_at_this_structure_and_k_point_eV": 2.26, "nearest_and_most_shifted_atoms": {"columns": "atom, x, y and z (Å from the defect's middle), Bader charge (e), and initial-state shift (eV; In 3d, O 1s and Zn 2p) from its own site in the perfect crystal, or for one of the defect's own atoms from its reference", "rows": ["H1 -0.130 -1.035 -0.116 +0.64 –", "Zn2 0.130 1.035 0.116 +1.35 +0.78", "O3 -0.880 -0.926 -0.784 -1.35 +0.70", "O4 1.070 -0.762 0.937 -1.31 -0.08", "O5 1.285 2.029 1.497 -1.29 -0.15", "O6 -1.112 1.922 -1.335 -1.28 -0.01", "O7 1.648 1.565 -1.274 -1.28 -0.27", "O8 -1.486 1.552 1.405 -1.28 -0.25", "In9 -2.508 -2.184 0.062 +1.94 +0.12", "In10 -0.252 -2.189 -2.522 +1.94 +0.08", "O11 1.266 -3.114 -1.366 -1.29 +0.04", "O12 -1.141 -3.112 1.480 -1.29 +0.02", "In13 2.590 -2.107 0.055 +1.94 +0.02", "In14 0.399 -2.110 2.583 +1.93 +0.00", "O15 -1.505 -3.577 -1.291 -1.29 +0.04", "In16 2.606 2.968 0.051 +1.94 -0.14", "In17 -2.457 0.464 -2.131 +1.94 +0.23", "O18 -1.490 -0.714 -3.598 -1.29 +0.19", "O19 -3.735 -1.135 -1.375 -1.29 +0.19"]}, "references": {"Zn_In(-1)": "One Zn lies on a 6-fold site of In, with 6 O at 2.16 to 2.17 Å. The site of In that holds Zn is of kind 1 of 2, which has 6 O at 2.18 Å in the perfect crystal."}, "primitive_cell_Å": ["5.0785 5.0785 5.0785", "5.0785 -5.0785 -5.0785", "-5.0785 5.0785 -5.0785"], "supercell_matrix": [[-1, 1, 0], [-1, -1, -2], [-1, -2, -1]], "nearest_image_Å": 14.4}, "run_times": ["r²SCAN relaxation in VASP, with core levels and a triplet's single point, 2 runs (160 to 161 atoms): 1,009 to 1,352 s each on 16 vCPUs (Intel Xeon).", "r²SCAN relaxation of the perfect cell in VASP, with core levels (160 atoms): 517 s on 16 vCPUs (AMD EPYC).", "r²SCAN single point in VASP, and its Bader charges in critic2, 3 runs (160 to 161 atoms): 517 to 1,088 s each on 16 vCPUs (AMD EPYC, Intel Xeon).", "r²SCAN single points without a core hole and with each, in VASP, from a semilocal warm-up, 4 runs (160 to 161 atoms): 1,301 to 2,941 s each on 16 vCPUs (Intel Xeon).", "HSE06 single point without a core hole, in VASP, from a semilocal warm-up, 3 runs (160 to 161 atoms): 1,789 to 2,448 s each on 16 vCPUs (AMD EPYC).", "HSE06 single point with a core hole, in VASP, from a semilocal warm-up, 7 runs (160 to 161 atoms): 1,771 to 3,579 s each on 16 vCPUs (AMD EPYC, Intel Xeon).", "PBEsol single points without a core hole and with each, in VASP, from a semilocal warm-up, 4 runs (160 to 161 atoms): 456 to 1,624 s each on 16 vCPUs (AMD EPYC).", "PBEsol single point without a core hole, in VASP, from a semilocal warm-up (160 atoms): 293 s on 16 vCPUs (Intel Xeon)."]}